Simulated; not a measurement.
{"formula": "Sc2(SeO3)3", "space_group": "P6_3/m", "property": "point defect", "of": {"defect": "Mg on Sc's site"}, "method": {"name": "r²SCAN supercell at one k-point, searched from several starting structures in PBEsol, relaxed in VASP, given its energies by single points in our DFT code, corrected for its size, and set against HSE06's band edges", "program": "VASP 6.6.1 for the supercells' structures, with our DFT code for their energies, our DFT code for the band edges and the permittivity, and pydefect 0.10.1 for the correction", "known_error": "Twenty-four acceptors' levels were 0.26 eV from measured ones on average, and mostly too deep, and localised holes were up to 0.8 eV too deep; formation energies were 0.5 eV off for Schottky and Frenkel pairs, nearly all in halides, and a like calculation of neutral oxygen vacancies was 0.8 eV off. All those tests but the oxygen vacancies' had VASP's energies for the supercells, and not our DFT code's. The cells weren't relaxed again in our DFT code, which would usually change the energies only slightly."}, "notes": ["Charges from +3 to −1 were calculated, in a supercell of 84 atoms whose images lie 11.2 Å apart. There, at one mean-value k-point, away from Γ, VASP relaxed 19 defect structures with PBEsol, and then, with r²SCAN, the best at each charge that the defect held. A relaxation stops, often at its first step in the second functional, once it is predicted to gain under 4 meV more in the first or 8 meV in the second, and that gain is counted. One that runs out of steps may have up to 50 meV left. The size correction (after Kumagai and Oba) uses a static permittivity of 7.5 to 9.1 by axis.", "The remaining notes are on the crystal's structure and ground state.", "The gap in r²SCAN is typically 20 to 30% too narrow, by our tests."], "caution": "Some of these results are doubtful; see the notes after them.", "structure": {"cell": {"a": 8.187, "c": 7.671}, "sites": [["Sc", "4f", "1/3", "2/3", 0.0449], ["Se", "6h", 0.3018, 0.0319, 0.25], ["O", "6h", 0.1275, 0.509, 0.25], ["O", "12i", 0.1678, 0.7489, 0.5783]], "relaxed_in": "r²SCAN", "starting_structure": "a measured one from the Crystallography Open Database"}, "values": {"host_band_gap_eV": 5.71, "stable_charges": [0, -1], "further_charges_may_be_stable": true, "transition_levels": [{"charges": "0/-1", "above_valence_band_eV": 1.6, "below_conduction_band_eV": 4.11, "kind": "hole localised at the defect"}], "formation_energy_with_fermi_level_at_valence_band_top_eV": {"0": 1.38, "-1": 2.98}, "formation_energy_with_fermi_level_in_mid_gap_eV": 0.13, "growth_for_these_energies": {"favours_the_defect": "most", "chemical_potentials_from_elements_at_0_K_eV": {"Mg": -5.49, "Sc": -8.37}, "in_equilibrium_with": ["O₂ gas at 1000 K and 1 bar", "solid MgSeO₃ (structure by analogy)", "solid MgSe₂O₅ from the Materials Project"]}, "unpaired_electrons": {"0": 1, "-1": 0}}, "ground_state": {"method": "r²SCAN", "program": "our DFT code", "energy_above_hull_meV_per_atom": 0, "magnetic_order": "none"}, "notes_on_the_results": {"notes": ["Aligned by the mean electrostatic potential, HSE06's valence-band top lies 0.63 eV below r²SCAN's, and its conduction-band bottom 0.58 eV above r²SCAN's, whose gap is 4.50 eV with the supercell's settings. Unless it is said below, a deep level stays put while those edges move, so its depth changes by that edge's shift.", "The formation energies and levels are from single points in our DFT code with r²SCAN, at the same k-point, on the structures that VASP relaxed: the perfect cell's and the defect's at charges of +3, +2, +1, 0 and −1, and also as the trapped hole distorts it. The elements' energies are our DFT code's too, as the chemical potentials are. The structures, the spins, the orbitals that decide which states count and the relaxation that follows a capture are VASP's. So are r²SCAN's own gap and band edges above, and the energy by which the perfect crystal traps a carrier, which therefore compares only roughly with the energies here.", "At the level (0/−1) the hole is localised on and around one Se (one with 3 O neighbours). Its energy is taken from the orbital that it empties, in the distorted cell with that orbital filled, since r²SCAN would spread it out, and moves with the valence-band top from r²SCAN to HSE06. In our tests holes that spread this far over their neighbours came out 0.2 to 0.3 eV too deep in a cell of the usual size. It isn't known whether the defect can turn positive, since no starting structure put a second hole into the first one's distortion.", "At a charge of −1, it has 6 O at 2.02 to 2.19 Å, where Sc had 6 O at 2.02 to 2.19 Å. At a charge of 0 the defect has the localised hole. 28% of its orbital is on one Se, with 61% in all on three O nearby. The Se's 3 bonds to O, of 1.66 to 1.76 Å, shorten by between 0.02 and 0.08 Å. At one O, the angle between its two bonds closes from 148° to 138°.", "The following capture's numbers are only for information, and aren't settled, since the carrier is loosely trapped, and in GaN such a one's emission came out 0.8 eV too low. At a charge of 0 the defect can capture an electron from the conduction-band bottom, which frees 4.11 eV. The atoms then move, by 3.5 amu^½ Å in mass-weighted distance, and give 1.26 eV to phonons, so the emission peaks at 2.85 eV. Of that relaxation, 0.31 eV is the correction for the cell's size, mostly for the ions' polarisation beyond it. The motion and its forces are only those within the cell. By the forces that set off that motion, the phonons' mean energy is 73 meV, and so the Huang–Rhys factor is 17. That makes the band 0.71 eV wide at half its height in the cold, and 0.76 eV at 300 K. The two states' parabolas cross 1.6 eV up, which is the classical barrier to capture without light. Any error in HSE06's gap passes into these energies.", "These further numbers aren't settled. A state at a charge of +1 isn't counted, since this method can't put a further, loosely held hole on the same footing as the trapped first one. If it is counted, then by r²SCAN's own states, at +3, +2, +1, 0 and −1, without the trapped one, (+1/0) lies 0.66 eV above the valence-band top.", "By this method a hole also traps itself in the perfect crystal, by 0.82 eV, so no more than the rest of its depth binds it to the defect.", "O₂ is taken as no richer than at 1000 K and 1 bar, and all else is at 0 K. With the Fermi level less than 2.73 eV below the conduction-band bottom its energy is below zero, so it would form until it had pushed the Fermi level back.", "Only the nearest neighbours are listed, so longer bonds may be left out. HSE06 often makes so wide a gap too narrow, by a few tenths of an eV or, in the widest, by over 2 eV, so levels may lie further from one edge or both than is given, and one just inside the true gap may be missed. The edges' error also passes into the formation energies of charged states, and of those with a shallow or localised carrier."]}, "run_times": {"this_property": ["Our DFT code, r²SCAN single point, 8 runs: from 9 s (28 atoms, 3×3×3 k-mesh) to 2.9 min (84 atoms, 1 k-point, spin-polarised) on 4 vCPUs (Intel Xeon), summing to 12 min.", "Our DFT code, HSE06 single point with band energies (28 atoms, 3×3×3 k-mesh, bands at 1 k-point): 2.0 min on 16 vCPUs (Intel Xeon).", "Our DFT code, r²SCAN single point with band energies (28 atoms, 4×4×4 k-mesh, bands at 4 k-points): 30 s on 4 vCPUs (Intel Xeon).", "Our DFT code, r²SCAN DFPT Γ-point phonons, permittivity and Born charges with their ground state (28 atoms, 3×3×3 k-mesh, further k-points of its own for the field's response): 78 s on 16 vCPUs (AMD EPYC).", "pydefect, finite-size charge corrections, 30 runs: 2 to 4 s each on 4 vCPUs, summing to 71 s.", "Our DFT code, r²SCAN single point with band energies (28 atoms, 4×4×4 k-mesh, bands at 13 k-points): 25 s on 4 vCPUs (Intel Xeon).", "Its runs, timed or not, include those on the perfect crystal, and any on an element, but not those behind its hull of competing phases."]}}